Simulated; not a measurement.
{"property": "binding energies and charge levels of a defect pair", "host": "silicon", "formula": "Si", "space_group": "Fd-3m", "defect": "As on a site of Si next to an interstitial N", "symbol": "As_Si–N_i", "method": "The defects' values and the gaps are calculated by DFT, and not measured. The main ones are the hybrid HSE06's, with r²SCAN's beside them where those were obtained. The program is the DFT code, a plane-wave PAW code, at 420 eV, with one mean-value k-point in each supercell. In every functional the cell is held at r²SCAN's lattice, and the host's sites and the distances between them are r²SCAN's. At each charge r²SCAN relaxed many starts in the small cell (sites, bonds made or broken, spins and random moves), and the best of those in the main cell. HSE06 then relaxed the best few at the charges that might be stable, with further starts where a carrier might settle on one atom. In the main cell the lowest states' energies add r²SCAN's change from that k-point to a 2×2×2 mesh. Charged cells have Kumagai and Oba's correction (Phys. Rev. B 89, 195205), by our own code, with the static permittivity. Band edges are the perfect crystal's in the same functional, a hybrid's from a coarse mesh plus r²SCAN's change to a fine one, and they aren't shifted to the measured gap. As a check of the size, r²SCAN's lowest structures were relaxed again in the large cell. There is no spin–orbit coupling, dispersion term or vibrational energy. Each run's spin is collinear and fixed. Open shells with no net spin were tried only on dangling bonds in a covalent crystal, or where some moments had turned over by themselves. Holes on separate anions were mostly tried only with parallel spins, so their net spin is undecided.", "known_error": "Against 60 measured levels of pairs, most of them in Si and none a deep one in an oxide, this method's HSE06 missed by 0.09 eV on average and by at most 0.42, so close levels or spins may be in the wrong order, and 14 of the 60 came out metastable or at or beyond a band's edge. Against 18 measured binding energies HSE06 missed by 0.21 eV on average and by at most 0.74, nearly always binding too strongly. Other functionals' values weren't checked against measurements. Levels in wide-gap oxides and nitrides are probably less sure, since they move with the share of exact exchange. The large cell moved about 95% of r²SCAN's levels and bindings by 0.09 eV or less, though it tends to move a layered host's further. Searching 61 defects again, with three times the random moves, found a lower state in HSE06 for 5 of them, by 0.2 to 0.5 eV, and at 7 of 183 stable charges.", "definitions": "The two parts are nearest neighbours of their kinds of site, and an interstitial lies beside its partner or on an atom beside it. A binding energy is the separate parts' energy less the pair's, so it's positive where they attract. At a fixed charge the parts share it in the cheapest way that their counted states allow, which may leave a hole (h⁺) or an electron (e⁻) to the crystal. At a given Fermi level each has its own stable charge, and electrons come and go at that level. A neutral defect is the lowest of its neutral state and its charged ones with their carriers given to the crystal, at the band's edge or self-trapped. Each charge has the lowest sites, shape and spin that were found for it, so a level may join states on unlike sites. Levels are thermodynamic. Stable charges, structures and unlabelled values are HSE06's. A level at or just beyond an edge is of a localised state, and may lie inside the real gap, above all where HSE06's is too narrow. Another functional's values are for the same charges, from its own valence band, and may lie outside its own gap. They're left out where no such state was obtained in it, or its lowest isn't counted. A state isn't counted if a carrier has over 30% of its weight spread on the far half of the atoms, so shallow, hydrogen-like levels are missing, and such a donor or acceptor shows as charged across the gap. Nor is one in which the host breaks down at an extreme charge, by joining its anions with more holes than the parts bring or by further atoms leaving their sites, though most that have a milder charge's shape do count, as do most pairs with v_O at +2. Such states weren't searched in full. A state's energy is its cell's less the perfect cell's, with its electrons exchanged at the valence band's top and no reservoir for its atoms. Its nearest atoms are in Å from its middle. An atom's moment is the spin in its share of the cell, which can be a neighbour's dangling bond's. A small v is a vacancy.", "notes_with_values_in_HSE06_unless_they_name_another_method": [], "band_gap_eV": {"HSE06": 1.14, "r2SCAN": 0.77}, "binding_energies": {"at_fixed_charge": [{"reaction": "As_Si(+1) + N_i(+1) → As_Si–N_i(+2)", "binding_eV": {"HSE06": -0.18, "r2SCAN": -0.17, "r2SCAN_in_the_large_cell": -0.16}}, {"reaction": "As_Si(+1) + N_i(-1) → As_Si–N_i(0)", "binding_eV": {"HSE06": 0.85, "r2SCAN": 0.79, "r2SCAN_in_the_large_cell": 0.78}}], "by_fermi_level_in_HSE06": [{"fermi_level": "the valence band's top", "reaction": "As_Si(+1) + N_i(+1) → As_Si–N_i(+2)", "binding_eV": {"HSE06": -0.18}}, {"fermi_level": "mid-gap", "reaction": "As_Si(+1) + N_i(0) + e⁻ → As_Si–N_i(0)", "binding_eV": {"HSE06": 0.56}}, {"fermi_level": "the conduction band's bottom", "reaction": "As_Si(+1) + N_i(-1) → As_Si–N_i(0)", "binding_eV": {"HSE06": 0.85}}], "between_neutral_defects_in_HSE06": {"binding_eV": {"HSE06": 1.13}, "with_their_carriers_in_the_crystal": ["As_Si(+1)"]}}, "stable_charges_in_HSE06": [2, 0], "charge_transition_levels": [{"transition": "(+2/0)", "above_valence_band_eV": {"HSE06": 0.16, "r2SCAN": -0.08, "r2SCAN_in_the_large_cell": -0.07}, "below_conduction_band_in_HSE06_eV": 0.98}], "levels_of_metastable_charges_between": [{"transition": "(+2/+1)", "above_valence_band_eV": {"HSE06": 0.23, "r2SCAN": -0.05}, "below_conduction_band_in_HSE06_eV": 0.92}, {"transition": "(+1/0)", "above_valence_band_eV": {"HSE06": 0.1, "r2SCAN": -0.1}, "below_conduction_band_in_HSE06_eV": 1.05}], "parts_alone": {"As_Si": {"stable_charges_in_HSE06": [1], "charge_transition_levels": []}, "N_i": {"stable_charges_in_HSE06": [1, 0, -1], "charge_transition_levels": [{"transition": "(+1/0)", "above_valence_band_eV": {"HSE06": 0.5, "r2SCAN": 0.23, "r2SCAN_in_the_large_cell": 0.24}, "below_conduction_band_in_HSE06_eV": 0.65}, {"transition": "(0/-1)", "above_valence_band_eV": {"HSE06": 0.86, "r2SCAN": 0.58, "r2SCAN_in_the_large_cell": 0.57}, "below_conduction_band_in_HSE06_eV": 0.28}]}}, "states": [{"method": "HSE06, with r²SCAN's change to the finer mesh in its energy", "charge": 2, "stable_for_fermi_levels_eV": [0.0, 0.16], "net_spin_μB": 0, "structure": "One N lies between the sites, with 3 Si at 1.70 to 1.80 Å. One As lies on a 4-fold site of Si, with 4 Si at 2.39 to 2.42 Å. Those two atoms are 3.25 Å apart.", "energy_eV": {"HSE06": -4604.114}, "of_which_Kumagai_Oba_correction_eV": 0.488, "nearest_atoms": ["N 1.36 0.03 0.88", "As -1.36 -0.03 -0.88", "Si 1.45 -0.05 2.58", "Si 0.23 1.26 0.35", "Si 2.59 -1.16 0.32", "Si -2.74 1.41 -2.23", "Si 0.04 -1.41 -2.27", "Si -2.72 -1.39 0.60", "Si 1.36 -2.76 -0.86", "Si 1.45 2.79 -0.91"], "next_state_found": {"method": "HSE06, with r²SCAN's change to the finer mesh in its energy", "higher_by_eV": {"HSE06": 0.1}, "net_spin_μB": 0, "structure": "One N lies between the sites, with 3 Si at 1.70 to 1.80 Å. One As lies on a 4-fold site of Si, with 4 Si at 2.43 to 2.58 Å. Those two atoms are 3.74 Å apart."}}, {"method": "HSE06, with r²SCAN's change to the finer mesh in its energy", "charge": 1, "stable_for_fermi_levels_eV": null, "net_spin_μB": 1, "structure": "One N lies between the sites, with 3 Si at 1.74 to 1.79 Å. One As lies on a 4-fold site of Si, with 4 Si at 2.40 to 2.42 Å. Those two atoms are 3.24 Å apart. Its largest moments, in μB, are 0.43 on Si.", "energy_eV": {"HSE06": -4603.885}, "of_which_Kumagai_Oba_correction_eV": 0.149}, {"method": "HSE06, with r²SCAN's change to the finer mesh in its energy", "charge": 0, "stable_for_fermi_levels_eV": [0.16, 1.14], "net_spin_μB": 0, "structure": "One N lies between the sites, with 3 Si at 1.71 to 1.80 Å. One As lies on a 4-fold site of Si, with 4 Si at 2.38 to 2.77 Å. Those two atoms are 4.31 Å apart. Of the host's other atoms, these have drawn apart: Si–Si from 2.36 to 3.11 Å.", "energy_eV": {"HSE06": -4603.788}, "of_which_Kumagai_Oba_correction_eV": 0, "nearest_atoms": ["N 1.48 -1.48 -0.51", "As -1.48 1.48 0.51", "Si 2.63 -2.63 -1.03", "Si 1.03 -1.03 1.10", "Si 0.23 -0.23 -0.84", "Si -2.93 2.93 -0.70", "Si -0.15 2.85 1.99", "Si -2.85 0.15 1.99", "Si 1.25 -4.07 -2.22", "Si 4.07 -1.25 -2.22"], "next_state_found": {"method": "HSE06, with r²SCAN's change to the finer mesh in its energy", "higher_by_eV": {"HSE06": 0.26}, "net_spin_μB": 0, "structure": "One N lies between the sites, with 2 Si at 1.62 to 1.64 Å. One As lies on a 4-fold site of Si, with 4 Si at 2.35 to 2.42 Å and 1 N at 2.84 Å. Those two atoms are 2.84 Å apart."}}], "search": {"charges_tried": [-2, -1, 0, 1, 2, 3, 4], "r2SCAN_relaxations_in_the_small_cell": 454, "r2SCAN_relaxations_in_the_main_cell": 32, "HSE06_relaxations": 14}, "host_crystal": {"lattice": "relaxed in r²SCAN", "primitive_cell_Å": ["0.0000 2.7221 -2.7221", "-2.7221 -2.7221 0.0000", "0.0000 2.7221 2.7221"], "atoms_Å": ["Si -2.0415 0.6805 -2.0416", "Si -0.6805 2.0416 2.0416"], "static_permittivity_in_r2SCAN_xx_yy_zz": [11.7, 11.7, 11.7], "supercells": {"small": {"atoms": 64, "nearest_image_Å": 10.9}, "main": {"atoms": 216, "nearest_image_Å": 16.3, "matrix": [[-3, -6, -3], [-3, 0, 3], [-3, 0, -3]], "k_point": [0.23, -0.23, -0.25]}, "large": {"atoms": 512, "nearest_image_Å": 21.8}}}, "run_times": ["search of many r²SCAN relaxations, four at a time, in the small cell, 11 runs (64 to 65 atoms): 748 to 1,384 s each on 16 vCPUs (AMD EPYC, Intel Xeon).", "r²SCAN relaxation, in the main cell, 33 runs: 70 to 1,239 s each on 8 vCPUs (AMD EPYC, Intel Xeon).", "HSE06 band edges, in the primitive cell (2 atoms): 7 s on 32 vCPUs (AMD EPYC).", "r²SCAN band edges, in the primitive cell, 2 runs (2 atoms): 6 to 14 s each on 32 vCPUs (AMD EPYC).", "HSE06 relaxation, in the main cell, 15 runs: 7 to 32 s each on one H100.", "r²SCAN single point, in the main cell on 2×2×2 k-points, 19 runs: 87 to 325 s each on 16 vCPUs (AMD EPYC).", "r²SCAN single point, in the main cell, 8 runs: 62 to 163 s each on 8 vCPUs (AMD EPYC).", "r²SCAN relaxation, in the large cell: 113 s on 32 vCPUs (AMD EPYC).", "r²SCAN relaxation, in the large cell, 2 runs: 9 to 10 s each on one H100."]}